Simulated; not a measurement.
{"formula": "CoAl2O4", "space_group": "P3m1", "property": "band gap", "method": {"name": "HSE06, without phonons or spin–orbit coupling", "program": "dft", "known_error": "In our tests on 44 magnetic insulators of 3d metals, HSE06 missed the measured gap, mostly an edge of absorption, by 0.7 eV on average, and was usually too wide."}, "notes": ["The least direct gap is taken within one spin.", "Excitations within a partly filled d shell can absorb light far below this gap.", "The remaining notes are on the crystal's structure and ground state.", "r²SCAN+U can choose the wrong magnetic order, or give one to a crystal that really has none."], "values": {"band_gap_eV": 4.38, "gap_type": "between opposite spins", "valence_top_at": "M", "conduction_bottom_at": "Γ", "least_direct_gap_eV": 4.45, "least_direct_gap_at": "L", "sizes_of_the_largest_moments_within_atomic_spheres_μB": {"Co": 2.57}}, "measured": ["Measured on Al2CoO4 (Fd-3m): band gap 3.9 eV (powder, nanostructure, diffuse reflectance).", "Measured on CoAl2O4 (spinel, Fd-3m): ordered moment 2.4 μB (powder, for Co, 1.6 K, zero-field 59Co NMR with measured hyperfine coupling).", "Measured on CoAl2O4 (spinel, Fd-3m): ordered moment 1.9 μB (for Co, collinear, along [001]).", "Measured on CoAl2O4 (spinel, Fd-3m): ordered moment 1.9 μB (for Co, 3 K, neutron powder diffraction)."], "structure": {"cell": {"a": 5.727, "c": 14.065}, "sites": [["Co", "1a", 0, 0, 0], ["Co", "1a", 0, 0, 0.2493], ["Co", "1a", 0, 0, 0.6234], ["Co", "1b", "1/3", "2/3", 0.3374], ["Co", "1b", "1/3", "2/3", 0.5817], ["Co", "1c", "2/3", "1/3", 0.9187], ["Al", "1b", "1/3", "2/3", 0.961], ["Al", "1c", "2/3", "1/3", 0.2927], ["Al", "1c", "2/3", "1/3", 0.6701], ["Al", "3d", 0.1684, 0.8316, 0.7937], ["Al", "3d", 0.5001, 0.4999, 0.1268], ["Al", "3d", 0.8353, 0.1647, 0.4577], ["O", "1a", 0, 0, 0.387], ["O", "1a", 0, 0, 0.8575], ["O", "1b", "1/3", "2/3", 0.1958], ["O", "1b", "1/3", "2/3", 0.7239], ["O", "1c", "2/3", "1/3", 0.0575], ["O", "1c", "2/3", "1/3", 0.5406], ["O", "3d", 0.154, 0.846, 0.5283], ["O", "3d", 0.1857, 0.8143, 0.0481], ["O", "3d", 0.4795, 0.5205, 0.8731], ["O", "3d", 0.522, 0.478, 0.381], ["O", "3d", 0.8135, 0.1865, 0.2042], ["O", "3d", 0.8352, 0.1648, 0.7192]], "relaxed_in": "r²SCAN+U (U = 2.3 eV on Co)", "starting_structure": "a calculated one from the Materials Project"}, "ground_state": {"method": "r²SCAN+U", "program": "dft", "energy_above_hull_meV_per_atom": 14, "band_gap_eV": 3.21, "magnetic_order": "ferrimagnetic"}, "notes_on_the_results": {"notes": ["The valence top is in the spin of the negative moments, and the conduction bottom in the other.", "The remaining notes are on the crystal's structure and ground state.", "The crystal lies 14 meV per atom above another structure of this formula, one from the Materials Project in space group Fd-3m."]}, "run_times": {"this_property": ["HSE06 single point with band energies (42 atoms, 16 k-points, bands at 3 k-points, spin-polarised): 2.8 min on 16 vCPUs (AMD EPYC)."]}}